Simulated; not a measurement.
{"formula": "Ba2AlMoO6", "space_group": "C2/m", "property": "refractive index and optical absorption", "method": {"name": "r²SCAN+U by independent particles, moved to HSE06's gap, without excitons, local fields, phonons or spin–orbit coupling", "program": "dft", "known_error": "We have no test on magnets, and in our tests on 54 other crystals with direct gaps over 1.2 eV, it missed the refractive index measured below the gap by 3% on average."}, "notes": ["In a magnet one shift for all transitions is crude, and those within an ion's own shell, which colour many such crystals, are missing.", "The onsets share the error of HSE06's gap. In our one test on a magnet of a 4d or 5d metal HSE06's gap was about 2 eV wider than the measured one, and in 44 magnetic insulators of 3d metals it missed by 0.7 eV on average.", "The remaining notes are on the crystal's structure and ground state.", "The gap in r²SCAN+U may be too narrow, but a U on Mo or W can also open a gap in a crystal that is really a metal.", "r²SCAN+U can choose the wrong magnetic order, or give one to a crystal that really has none.", "A U can give moments to a compound with one d electron that really has none, as it does the metal SrVO₃, and VO₂, whose ions really pair.", "With a U, an order of the d orbitals can distort a crystal far more than it really does."], "caution": "Some of these results are doubtful; see the notes after them.", "values": {"refractive_index_at_long_wavelengths": 2.2, "electronic_permittivity": 4.83, "refractive_index_at_589_nm": 2.28, "refractive_index_at_589_nm_by_polarisation": {"at 41° from a": 2.18, "at 40° from b": 2.28, "at 13° from c": 2.36}, "birefringence_at_long_wavelengths": 0.086, "birefringence_at_589_nm": 0.179, "abbe_number": null, "onset_of_direct_absorption_at_1_per_μm_eV": 1.78, "onset_above_band_gap_eV": 0.22, "onset_of_direct_absorption_at_10_per_μm_eV": 3.32, "direct_absorption_at_589_nm_per_μm": 0.098, "efficiency_of_an_ideal_solar_cell_0.5_μm_thick_by_direct_absorption_percent": 12.8}, "structure": {"cell": {"a": 10, "b": 5.674, "c": 9.868, "beta": 107.46}, "sites": [["Ba", "4i", 0.1273, 0, 0.382], ["Ba", "4i", 0.2845, 0, 0.8501], ["Al", "4i", 0.3917, 0, 0.2116], ["Mo", "2a", 0, 0, 0], ["Mo", "2d", 0, 0.5, 0.5], ["O", "4i", 0.205, 0, 0.1128], ["O", "4i", 0.3715, 0, 0.6073], ["O", "8j", 0.0402, 0.2552, 0.8808], ["O", "8j", 0.1157, 0.2766, 0.6458]], "relaxed_in": "r²SCAN+U (U = 2.7 eV on Mo)", "starting_structure": "a calculated one from the Alexandria database"}, "ground_state": {"method": "r²SCAN+U", "program": "dft", "energy_above_hull_meV_per_atom": 70, "magnetic_order": "antiferromagnetic"}, "notes_on_the_results": {"notes": ["Every transition is moved up by 0.31 eV, which makes the least direct gap 1.60 eV, as in HSE06. The band gap in HSE06 is 1.57 eV, and without phonons nothing is absorbed between the two.", "The transition across r²SCAN+U's least direct gap is forbidden or nearly so: its Kane energy 2|p|²/m is under 0.01 eV. The first transition at that point whose mean Kane energy is 1 eV or more lies 2.86 eV higher.", "Some polarisation reaches 1 per μm at 1.77 eV, but from 1.94 to 2.28 eV none does, and only at 2.97 eV do they all. The first polarisation lies at 17° from a and the last at 15° from a, 31° apart. In between, the strongest absorption falls back to 0.06 per μm, at 2.21 eV.", "Up to 9 eV, the mean ε₂, smoothed by 0.1 eV, has peaks of 0.52 at 1.9 eV and 3.8 at 4.3 eV.", "Light of 589 nm lies above the direct gap, so the index there is the real part of a complex one, which we haven't tested and which can change fast with the wavelength. The mean index rises by 0.2750 from 656 to 486 nm, for an Abbe number of 4.6, which doesn't count, since the crystal absorbs at or near those wavelengths.", "Sunlight (AM1.5G) offers 26.6 mA/cm² above the band gap of 1.57 eV, of which a film 500 nm thick on a mirror, with no reflection at its front, absorbs 11.2. With only the radiative loss of a perfect absorber with that gap, a film's efficiency would be 12.8%.", "A weaker band lies below the main absorption, and the onset at 1 per μm may be either's.", "HSE06 can hold up moments and open a false gap in a compound of a 4d or 5d metal that is really a metal, as many ruthenates and molybdates are.", "The remaining notes are on the crystal's structure and ground state.", "The crystal's relaxation began in space group R-3m with 20 atoms in the primitive cell, and didn't keep that symmetry."]}, "run_times": {"this_property": ["HSE06 single point with band energies, 2 runs (40 atoms, 18 k-points, bands at 7 k-points, spin-polarised): 77 to 84 s each on 32 vCPUs (AMD EPYC).", "PBEsol+U single point, 2 runs (40 atoms, 8 k-points, spin-polarised): 25 to 76 s each on 4 vCPUs.", "PBEsol+U search for the lowest filling of the orbitals (40 atoms, 8 k-points, spin-polarised, light settings): 2.5 min on 4 vCPUs (AMD EPYC).", "r²SCAN+U single point with independent-particle optics (40 atoms, 96 k-points, 322 bands, k·p interpolation between the k-points, spin-polarised): 4.6 min on 16 vCPUs (AMD EPYC).", "r²SCAN+U single point with independent-particle optics (40 atoms, 96 k-points, 1 k-point for the optics, 111 empty bands, spin-polarised): 3.8 min on 16 vCPUs (AMD EPYC).", "Together these used 4.0 vCPU-hours."]}}